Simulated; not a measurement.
{"formula": "CsNa2HgF6", "space_group": "C2/m", "property": "magnetic ground state among collinear orders", "method": {"name": "r²SCAN", "program": "dft", "known_error": "On insulators without a U in our tests, it told rightly whether a magnet has a net moment or is an antiferromagnet in 124 of 135, missed measured ordered moments by 0.4 μB on average, and gave an order to 9 of 22 that really have none. Its competing phases and elements may have used any of our builds. Put on one zero, their energies agreed within 0.13 meV per atom in nine of ten, but about one magnetic run in fifty ended in another state."}, "notes": ["The moments are spins alone, and a site's is that within a sphere whose radius is about 0.4 of its atom's shortest bond.", "A label such as F2 counts that element's sites, in the structure's order.", "The values with spin–orbit coupling rest on a further run, with no atom moved and the spins started along c. All the others leave it out."], "caution": "Some of these results are doubtful; see the notes after them.", "values": {"magnetic_order": "antiferromagnetic", "kind_of_order_is_decided_in_this_method": false, "net_moment_μB_per_formula_unit": 0.0, "site_moments_μB": {"Hg": [0.33, -0.33], "F2": [0.17, -0.17]}, "with_spin_orbit": {"sizes_of_spin_moments_μB": {"Hg": 0.33, "F": {"from": 0.0, "to": 0.16}}}, "without_it_on_the_same_k_points": {"sizes_of_spin_moments_μB": {"Hg": 0.33, "F": {"from": 0.0, "to": 0.17}}}, "list_of_orders": [{"order": "the ground state's order (spins opposed in all of the Hg–Hg pairs at 5.29 Å and none at 5.63 Å)", "energy_meV_per_magnetic_atom": -0.9}, {"order": "spins opposed in all of the Hg–Hg pairs at 5.29 Å and all at 5.63 Å", "energy_meV_per_magnetic_atom": -0.8}, {"order": "spins opposed in all of the Hg–Hg pairs at 5.29 Å and half at 5.63 Å", "energy_meV_per_magnetic_atom": -0.7}, {"order": "parallel spins", "energy_meV_per_magnetic_atom": 0}]}, "structure": {"cell": {"a": 7.42, "b": 8.481, "c": 5.288, "beta": 107.12}, "sites": [["Cs", "2a", 0, 0, 0], ["Na", "4f", 0.25, 0.25, 0.5], ["Hg", "2b", 0, 0.5, 0], ["F", "4i", 0.2249, 0, 0.6187], ["F", "8j", 0.0804, 0.318, 0.7887]], "relaxed_in": "r²SCAN", "starting_structure": "a calculated one from the Alexandria database"}, "ground_state": {"method": "r²SCAN", "program": "dft", "energy_above_hull_meV_per_atom": 67}, "notes_on_the_results": {"notes": ["By their coarse meshes of k-points, the list's energies can be several meV off.", "The magnetic order is undecided, since the lowest states are too close to rank with confidence. One of them has a net moment of 1.0 μB per formula unit, and the values are for another. Spins are opposed in all of the Hg–Hg pairs at 5.29 Å and in none at 5.63 Å. The spins form alternating (001) layers, 5.1 Å apart.", "This is the lowest state found from seven collinear starts. The list's distances and energies, per Hg, are from rougher runs with fewer k-points, on the structure relaxed from parallel spins. With the full k-points, and relaxed only where that promised a gain, this state lies 0.9 meV per Hg below parallel spins. Relaxing this order promised next to no gain, so its structure is the one to which the parallel start relaxed. The gap depends on the order: in r²SCAN and on the same k-points, another state, with a net moment of 1.0 μB per formula unit, has a gap that is 0.11 eV narrower. The list leaves out further states, from +0.2 up.", "At its size, the gap in r²SCAN is typically 20 to 40% too narrow, by our tests, and can be under half the real one."]}}